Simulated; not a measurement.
{"film": "amorphous silicon oxycarbide with 9% C and no H", "gas": "Cl₂", "method": "Plane-wave PAW DFT in VASP 6.6.1, at Γ, in fixed periodic cells with one neutral molecule or atom of the gas. The learned potential PET-MAD-S 1.6, with D3, proposed the sites and paths, and chose the optimiser's steps. Any structure here was then relaxed on r²SCAN+rVV10's own forces, with a cutoff of 400 eV and VASP's standard PAW datasets for most non-metals. Those settings also gave the vibrations, and leave multiple bonds such as N₂'s about 1% too long. Energies are single points at those structures, with more accurate datasets and a cutoff of 600 eV, in r²SCAN+rVV10, rev-vdW-DF2, PBE0-D3(BJ) and r²SCAN. The last lacks long-range dispersion, and any of them may prefer another site or path than the first's. Spin is assumed to be absent. Energies have no zero-point or thermal term, unless they say so.", "cells": "The film is modelled by 5 periodic cells, with no surface, which were chosen from 12 for a low energy and a wide gap. Each was built from chosen groups, with no dangling bond, by Wooten, Winer and Weaire's bond switching on our own rough springs, at a chosen 2.3 g/cm³, so its chemistry is assumed, and a deposited film has more defects. The learned potential PET-MAD-S 1.6 then relaxed each, with or without a brief anneal, and kept whichever of 50 or more local disturbances lowered it, and r²SCAN+rVV10 relaxed it to zero stress. This case tried 5 of them, with their atoms relaxed again in VASP.", "check_against_measurements": "This case has no verdict of its own. r²SCAN+rVV10's medians, with zero-point energy, were compared with measurements by marks that were set beforehand. Plain, melt-quenched amorphous SiO₂ passes, against silica glass. For He, Ne, H₂, O₂, Ar and N₂ the barriers to diffusion are off by 0.11 eV (14%) on average, and the permeabilities, at 200 to 1,000 °C, by a factor of 5. With Kr too, the permeabilities' activation energies are off by 0.16 eV (19%). Ar's barriers are too high, and O₂'s and N₂'s too low. SiO₂ of ordinary density that was built by bond switching is too open: its permeabilities are about 30 times too high, and their activation energies just miss their mark of 25%. A looser set of four barriers to diffusion, whose real films may differ from these cells, is off by 44%, and misses its mark of 35%. He's in amorphous ZrSiO₄ is within 1%, and water's is too low by under 10% in SiO₂ and by about a quarter in porous SiCOH, but H₂'s in hydrogenated carbon is six times too high. Against membranes that probably have pores or defects, with no mark, the activation energies of He and H₂ in SiC:H are six to eight times too high, and in the most methylated SiCOH, He's is about 20% too high and CO₂'s a third of the measured one. So a deposited film may pass a gas far more easily than these cells do.", "known_errors": "These are of the barrier to permeation in r²SCAN+rVV10, with percentages of the values' mean size. A case's cells scatter by 0.42 eV (37%) on average, as a standard deviation, so a median of five is itself rough. In cells of 22 films, nearly all of light elements, eight k-points or single points in a second code (our DFT code) each moved it by under 0.01 eV (under 1%) on average. Relaxing at the final settings moved it by 0.02 eV (1%), mostly through one cell that fell by a fifth. In the learned potential, eight copies of the cell with one molecule lowered it by 0.04 eV (3%) on average, and by up to 0.12 eV, in the 20 that converged. A harder search from another seed gave the same value, to 0.03 eV, in 24 of 28 cells, a lower one in two, a higher one in one, and no path in one. ", "film_alone": {"atoms_in_a_cell": {"Si": 42, "C": 10, "O": 64}, "density_g_per_cm3": 2.39, "median_gap_at_Γ_eV": {"r²SCAN+rVV10": 5.06, "rev-vdW-DF2": 4.44, "PBE0-D3(BJ)": 6.71, "r²SCAN": 5.12}}, "definitions": "A cell's path is the lowest that was found on which the gas can go on without end, in any one direction, through the periodic film. A window is a narrow place between two voids, and a top is a maximum of the energy along a path. The barrier to permeation is the highest top's energy minus the free gas's, and is negative where the whole path lies below that. The barrier to diffusion is that top's energy minus the cell's lowest site's, for a gas that has come to equilibrium among the sites. The gas has to stay whole, with no new covalent bond, though it may bind to a metal's ion, and H₂O, NH₃, HF and H₂ to any cation. Nothing here includes pinholes, cracks, grain boundaries, pores wider than a cell or transport after a reaction, any of which can carry far more in a real film. The potential searched the windows, dropping any hop in which the gas reacts, and it alone shows that a path joins up. DFT converged those of its tops that could be the highest, and their rivals, and then relaxed to both sides of the highest. A ring is a loop of the film's bonds at that top. The gas is followed in straight lines from the top to the minima on both sides, and may cross the smallest ring well before or after the top, which counts only if that ring is still whole. A larger ring is also named if one was found around the gas at the top. A top's lowest vibration is taken for the one along the path, and is left out. The gas's vibrations are harmonic, with the film held. One whose force constant is negative or under 0.05 eV/Å² is listed as soft, and is raised to that wherever it's used. The film's strain energy is that of its atoms as they stand, with the gas taken away, minus the relaxed film's. Two of the film's atoms count as bonded up to 0.33 Å beyond their covalent radii's sum, but not a metal to a metal, Si or Ge, nor two cations that only share an edge. A bond is listed as broken or made only if their distance also changes by more than 0.5 Å.", "cells_with_a_value": 4, "doubts": ["Some of these results are doubtful; see the notes after them."], "median_barrier_to_permeation_eV": {"r²SCAN+rVV10": 0.79, "rev-vdW-DF2": 0.96, "PBE0-D3(BJ)": 0.75, "r²SCAN": 1.25}, "methods_with_dispersion_agree_on_that": {"on_the_sign": true, "spread_eV": 0.21, "as_a_percent_of_r²SCAN+rVV10's": 27}, "median_barrier_to_diffusion_eV": {"r²SCAN+rVV10": 1.42, "rev-vdW-DF2": 1.56, "PBE0-D3(BJ)": 1.36, "r²SCAN": 1.48}, "r²SCAN+rVV10's_medians_with_the_gas's_zero-point_energy_eV": {"permeation": 0.83, "diffusion": 1.44}, "rough_permeability": {"about": "By transition-state theory at each cell's highest top alone: (kT/h) × (q_top/q_gas) × exp(−E/kT) × L²/(3V) ÷ RT. E is the barrier to permeation with no zero-point energy, L the path's repeat and V the cell's volume. q_top is the partition function of the gas's vibrations there, less the lowest, and q_gas the free ideal gas's in a unit volume, both from the bottoms of their wells. Every method takes r²SCAN+rVV10's vibrations. For a dilute gas, the flux through a film is this times the difference in pressure, divided by the thickness. It leaves out other paths and tops, tunnelling, the film's own motion and any change in the film on heating. It's therefore uncertain by a power of ten at best, and by many where the barrier is high, the film is cold or the cells differ. At 25 °C the median cell's lowest site would be half full at about 1e2 Pa, above which the gas isn't dilute and this may not hold.", "median_log10_of_mol_per_m_s_Pa": {"25 °C": {"r²SCAN+rVV10": -30.3, "rev-vdW-DF2": -33.2, "PBE0-D3(BJ)": -29.5, "r²SCAN": -38.0}, "200 °C": {"r²SCAN+rVV10": -25.0, "rev-vdW-DF2": -26.8, "PBE0-D3(BJ)": -24.5, "r²SCAN": -29.9}, "400 °C": {"r²SCAN+rVV10": -22.3, "rev-vdW-DF2": -23.6, "PBE0-D3(BJ)": -21.9, "r²SCAN": -25.7}, "900 °C": {"r²SCAN+rVV10": -19.4, "rev-vdW-DF2": -20.1, "PBE0-D3(BJ)": -19.2, "r²SCAN": -21.3}}, "r²SCAN+rVV10's_in_each_cell": {"25 °C": [-13.1, -28.0, -48.3, -32.6], "200 °C": [-13.9, -23.6, -36.6, -26.4], "400 °C": [-14.3, -21.4, -30.6, -23.2], "900 °C": [-14.5, -18.9, -24.4, -19.8]}}, "by_cell": {"cell 2": {"search": "The potential tried 62 windows and relaxed 48 hops among 38 sites, in 21,313 force calls. The path repeats after 11.6 Å. DFT was run at 2 of its 8 tops, and at 1 of rival paths.", "highest_top": {"energy_above_the_free_gas_eV": {"r²SCAN+rVV10": -0.18, "rev-vdW-DF2": -0.09, "PBE0-D3(BJ)": -0.21, "r²SCAN": 0.17}, "r²SCAN+rVV10": {"it_is": "the highest of a few structures that were relaxed across the path, as no saddle converged near the proposed one", "zero-point_energy_above_the_free_gas's_eV": 0.02, "gas's_wavenumbers_per_cm": [50, 80, 100, 160, 560], "gas's_bonds_Å": [1.976], "nearest_contacts_Å": "Cl···O 2.93, Cl···O 2.97, Cl···O 3.04, Cl···O 3.13, Cl···O 3.23, Cl···O 3.26", "gas's_Bader_charge": 0.01, "from_its_centre_to_the_untouched_film's_nearest_atom_Å": 2.88, "film's_largest_move_Å": "O 0.13", "film's_strain_energy_eV": 0.04, "film's_bonds_changed": "none", "gas's_atoms_from_its_centre_Å": "Cl -0.44 0.87 -0.16; Cl 0.44 -0.87 0.16", "film's_atoms_within_4_Å_of_that_centre": "O -0.77 -0.40 -2.83; O -2.56 -1.30 -0.96; O -0.18 1.52 2.69; O 2.58 1.40 -1.26; Si 1.44 1.44 2.85; O 1.92 -0.11 2.93; Si -2.18 -1.12 -2.54; O 2.35 2.19 1.73; O 0.47 2.75 -2.36; Si 2.02 2.79 -1.88"}}, "barrier_to_diffusion_eV": {"r²SCAN+rVV10": 0.39, "rev-vdW-DF2": 0.47, "PBE0-D3(BJ)": 0.37, "r²SCAN": 0.37}, "the_step_across_that_top_in_r²SCAN+rVV10": {"gas's_move_Å": 3.1, "film's_largest_move_Å": 0.2, "smallest_ring_found_that_the_gas_passes_through": "Si₁₂C₂O₁₀", "top_above_the_minima_on_its_two_sides,_at_the_relaxations'_settings_eV": [0.27, 0.06]}}, "cell 3": {"search": "The potential tried 72 windows and relaxed 28 hops among 29 sites, in 18,098 force calls. The path repeats after 11.5 Å. DFT was run at 3 of its 5 tops, and at 0 of rival paths.", "highest_top": {"energy_above_the_free_gas_eV": {"r²SCAN+rVV10": 0.65, "rev-vdW-DF2": 0.85, "PBE0-D3(BJ)": 0.61, "r²SCAN": 1.09}, "r²SCAN+rVV10": {"it_is": "a converged saddle", "zero-point_energy_above_the_free_gas's_eV": 0.04, "gas's_wavenumbers_per_cm": [100, 140, 160, 220, 560], "gas's_bonds_Å": [1.971], "nearest_contacts_Å": "Cl···O 2.63, Cl···O 2.71, Cl···O 2.82, Cl···O 2.89, Cl···O 3.00, Cl···Si 3.04", "gas's_Bader_charge": 0.03, "from_its_centre_to_the_untouched_film's_nearest_atom_Å": 2.43, "film's_largest_move_Å": "O 0.31", "film's_strain_energy_eV": 0.33, "film's_bonds_changed": "none", "gas's_atoms_from_its_centre_Å": "Cl 0.86 0.48 0.05; Cl -0.86 -0.48 -0.05", "film's_atoms_within_4_Å_of_that_centre": "O -0.13 1.41 -2.20; O 1.79 -2.07 0.78; O -1.36 1.77 1.95; O 0.90 -2.41 -1.54; Si 0.82 -3.01 -0.03; O 1.35 1.47 2.53; O -2.17 2.33 -0.48; Si -1.49 2.27 -1.97; O -0.66 -3.30 0.55; Si -0.08 2.06 2.92; Si 0.56 0.85 -3.56; Si -2.40 2.68 1.09; Si 2.48 -1.80 2.17; O 1.22 -1.61 3.20; O 3.24 -0.38 2.15; O -0.50 -0.30 -3.90; O 2.08 0.28 -3.36"}}, "barrier_to_diffusion_eV": {"r²SCAN+rVV10": 1.25, "rev-vdW-DF2": 1.41, "PBE0-D3(BJ)": 1.19, "r²SCAN": 1.33}, "the_step_across_that_top_in_r²SCAN+rVV10": {"gas's_move_Å": 3.2, "film's_largest_move_Å": 0.4, "smallest_ring_found_that_the_gas_passes_through": "Si₉O₉", "top_above_the_minima_on_its_two_sides,_at_the_relaxations'_settings_eV": [0.97, 0.31]}}, "cell 4": {"search": "The potential tried 71 windows and relaxed 12 hops among 17 sites, in 12,296 force calls. The path repeats after 11.8 Å. DFT was run at 1 of its 6 tops, and at 0 of rival paths.", "highest_top": {"energy_above_the_free_gas_eV": {"r²SCAN+rVV10": 1.81, "rev-vdW-DF2": 1.88, "PBE0-D3(BJ)": 1.8, "r²SCAN": 2.32}, "r²SCAN+rVV10": {"it_is": "a converged saddle", "zero-point_energy_above_the_free_gas's_eV": 0.05, "gas's_wavenumbers_per_cm": [180, 190, 220, 260, 540], "gas's_bonds_Å": [1.973], "nearest_contacts_Å": "Cl···O 2.63, Cl···O 2.65, Cl···O 2.68, Cl···O 2.74, Cl···O 2.83, Cl···O 2.91", "gas's_Bader_charge": 0.03, "from_its_centre_to_the_untouched_film's_nearest_atom_Å": 2.24, "film's_largest_move_Å": "O 0.43", "film's_strain_energy_eV": 0.75, "film's_bonds_changed": "none", "gas's_atoms_from_its_centre_Å": "Cl -0.13 0.64 -0.74; Cl 0.13 -0.64 0.74", "film's_atoms_within_4_Å_of_that_centre": "O 2.51 -0.02 -0.19; O 1.13 -1.60 -1.94; O -1.97 0.22 2.13; O -0.63 2.72 0.88; O -0.79 -2.72 -0.77; O -2.96 0.03 -0.46; Si -0.47 -1.99 -2.19; Si 2.44 -1.45 -0.99; O -1.78 -1.02 -2.54; Si -3.17 0.51 1.05; O 0.48 0.89 3.25; O 1.79 3.00 -0.18; Si -1.12 0.91 3.32; O 2.84 1.32 2.01; O 2.80 -2.49 0.26; Si 3.62 0.28 0.97; Si -3.22 -0.36 -2.03; Si 0.63 3.71 0.72"}}, "barrier_to_diffusion_eV": {"r²SCAN+rVV10": 2.47, "rev-vdW-DF2": 2.5, "PBE0-D3(BJ)": 2.41, "r²SCAN": 2.56}, "the_step_across_that_top_in_r²SCAN+rVV10": {"gas's_move_Å": 7.1, "film's_largest_move_Å": 0.3, "smallest_ring_found_that_the_gas_passes_through": "Si₇O₇", "top_above_the_minima_on_its_two_sides,_at_the_relaxations'_settings_eV": [1.05, 2.45]}}, "cell 5": {"search": "The potential tried 73 windows and relaxed 52 hops among 28 sites, in 33,424 force calls. The path repeats after 11.7 Å. DFT was run at 3 of its 7 tops, and at 4 of rival paths.", "highest_top": {"energy_above_the_free_gas_eV": {"r²SCAN+rVV10": 0.94, "rev-vdW-DF2": 1.07, "PBE0-D3(BJ)": 0.88, "r²SCAN": 1.4}, "r²SCAN+rVV10": {"it_is": "a converged saddle", "zero-point_energy_above_the_free_gas's_eV": 0.04, "gas's_wavenumbers_per_cm": [50, 140, 160, 270, 540], "gas's_bonds_Å": [1.982], "nearest_contacts_Å": "Cl···O 2.62, Cl···O 2.63, Cl···Si 2.84, Cl···O 2.86, Cl···O 2.90, Cl···O 3.01", "gas's_Bader_charge": 0.03, "from_its_centre_to_the_untouched_film's_nearest_atom_Å": 2.39, "film's_largest_move_Å": "O 0.38", "film's_strain_energy_eV": 0.51, "film's_bonds_changed": "none", "gas's_atoms_from_its_centre_Å": "Cl 0.28 0.93 -0.19; Cl -0.28 -0.93 0.19", "film's_atoms_within_4_Å_of_that_centre": "O 2.51 -0.36 -0.68; O -2.23 1.67 0.11; O 0.55 -0.17 -2.85; Si -1.73 1.72 1.66; Si 1.92 -0.74 -2.15; O 1.80 0.74 2.41; O -2.08 0.30 2.33; O -0.30 2.21 2.30; O 1.36 -2.26 -2.05; Si 0.69 1.47 3.34; Si 3.95 -0.17 0.06"}}, "barrier_to_diffusion_eV": {"r²SCAN+rVV10": 1.6, "rev-vdW-DF2": 1.71, "PBE0-D3(BJ)": 1.52, "r²SCAN": 1.63}, "the_step_across_that_top_in_r²SCAN+rVV10": {"gas's_move_Å": 3.9, "film's_largest_move_Å": 0.3, "smallest_ring_found_that_the_gas_passes_through": "Si₁₀CO₉", "top_above_the_minima_on_its_two_sides,_at_the_relaxations'_settings_eV": [1.61, 0.32]}}}, "notes_on_the_results": {"doubts": ["The gas broke up or bonded to the film in 94 of the learned potential's 698 relaxations to a site. Those runs are left out. Many starts force it into tight places, so that share isn't a likelihood. Such a reaction could hold it more tightly, or carry it through in another form. A path also has to go round any hop in which it reacts, which can make the barrier far higher.", "There is no value in cell 1. The learned potential found no endless path on which the gas that it was shown stays whole, so DFT had none to try.", "A cell with no path may be one of the higher ones, which would leave the medians too low."]}, "run_times": ["r²SCAN+rVV10 relaxation and vibrations of the free gas, in VASP (2 atoms): 328 s on 16 vCPUs (AMD EPYC).", "single points in r²SCAN+rVV10, then rev-vdW-DF2, then r²SCAN, then PBE0-D3(BJ), in VASP, 15 runs (2 to 118 atoms): 321 to 1,740 s each on 16 vCPUs (AMD EPYC, Intel Xeon).", "r²SCAN+rVV10 relaxation of the film alone, in VASP, 7 runs (116 atoms): 166 to 425 s each on 16 vCPUs (AMD EPYC, Intel Xeon).", "the search for sites and paths with the learned potential PET-MAD-S 1.6, 5 runs (118 atoms): 1,208 to 6,648 s each on 16 vCPUs (AMD EPYC).", "r²SCAN+rVV10 relaxation of the gas at a site, in VASP, 19 runs (118 atoms): 156 to 668 s each on 16 vCPUs (AMD EPYC, Intel Xeon).", "single points in r²SCAN+rVV10, in VASP, 9 runs (116 atoms): 235 to 476 s each on 16 vCPUs (AMD EPYC, Intel Xeon).", "r²SCAN+rVV10 vibrations of the gas in the held film, in VASP, 9 runs (118 atoms): 634 to 1,466 s each on 16 vCPUs (AMD EPYC, Intel Xeon).", "r²SCAN+rVV10 search for the saddle at a top, in VASP, 14 runs (118 atoms): 414 to 1,850 s each on 16 vCPUs (AMD EPYC, Intel Xeon).", "r²SCAN+rVV10 relaxations from both sides of the highest top, in VASP, 4 runs (118 atoms): 1,003 to 1,932 s each on 16 vCPUs (AMD EPYC, Intel Xeon)."]}